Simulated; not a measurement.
{"formula": "BaPt3Ge2", "space_group": "C2/m", "property": "relaxed structure and formation energy", "method": {"name": "r²SCAN", "program": "our DFT code", "known_error": "On alloys and other crystals with few anions or none in our tests, it missed measured formation enthalpies by 0.05 eV per atom and volumes by 1.5% on average. Its competing phases and elements may have used any of our builds. Put on one zero, their energies agreed within 0.13 meV per atom in nine of ten, but about one magnetic run in fifty ended in another state."}, "notes": ["The values with spin–orbit coupling rest on a further run, with no atom moved. All the others leave it out. In our tests on six compounds, our DFT code and VASP differed by 0.01 eV per atom on average in the coupling's effect on the formation energy.", "The hull is built from a list of measured and predicted phases of these elements, in the same method. Most of those were relaxed by a learned potential and then loosely by DFT, which in a few left the potential's cell as it was.", "In our tests the cohesive energies of 22 transition metals missed by 0.4 eV per atom on average, and a compound carries its elements' errors in proportion.", "The states at the Fermi level are averaged over about 0.1 eV.", "A label such as Pt1 counts that element's sites, in the structure's order.", "The formation energy is relative to bcc Ba, fcc Pt and diamond Ge.", "Our list of phases has no other structure of this formula, so none was compared."], "values": {"formation_energy_eV_per_atom": -0.699, "energy_above_hull_meV_per_atom": 72, "cohesive_energy_eV_per_atom": 5.17, "band_gap_eV": 0.0, "states_at_fermi_level_per_eV_per_atom": 0.44, "unenhanced_sommerfeld_coefficient_mJ_per_K2_per_mol_of_atoms": 1.04, "density_g_per_cm3": 11.86, "volume_Å3_per_atom": 20.25, "magnetic_order": "none", "formation_energy_with_spin_orbit_eV_per_atom": -0.668, "band_gap_with_spin_orbit_eV": 0.0, "states_at_fermi_level_with_spin_orbit_per_eV_per_atom": 0.5, "dimensions_of_bonding": 3, "is_polar": false, "nearest_neighbours_Å": {"Pt–Ge": 2.48, "Ba–Ge": 3.37}, "neighbours": {"Ba": "7 Ge (2 at 3.37, 4 at 3.47 and 1 at 3.68 Å), 8 Pt at 3.39 to 3.81 Å and 4 Ba (2 at 4.03 and 2 at 4.23 Å) [1 more Ge at 4.37 Å]", "Pt1": "3 Ge at 2.48 Å, 7 Pt at 2.88 to 3.34 Å and 2 Ba at 3.50 and 3.54 Å [1 more Ge at 3.20 Å]", "Pt2": "4 Ge (1 at 2.49, 1 at 2.51 and 2 at 2.71 Å), 5 Pt (1 at 2.85, 2 at 2.94 and 2 at 3.03 Å) and 3 Ba (2 at 3.42 and 1 at 3.81 Å)", "Pt3": "3 Ge (1 at 2.48 and 2 at 2.51 Å), 3 Pt (1 at 2.85 and 2 at 2.88 Å) and 3 Ba (1 at 3.39 and 2 at 3.55 Å) [3 more Pt at 3.34 to 3.51 Å]", "Ge1": "6 Pt at 2.48 to 2.71 Å and 3 Ba (2 at 3.47 and 1 at 3.68 Å) [1 more Pt at 3.20 Å]", "Ge2": "4 Pt (3 at 2.48 and 1 at 2.51 Å), 1 Ge at 2.70 Å and 4 Ba (2 at 3.37 and 2 at 3.47 Å)"}, "lowest_mixture_of_other_formulas": [{"formula": "BaPt2Ge2", "space_group": "C2/c", "share_of_atoms": 0.417, "formation_energy_eV_per_atom": -0.85, "structure_is_from": "OQMD"}, {"formula": "BaPt5Ge3", "space_group": "Cmcm", "share_of_atoms": 0.375, "formation_energy_eV_per_atom": -0.684, "structure_is_from": "Alexandria"}, {"formula": "BaPt3Ge", "space_group": "P4mm", "share_of_atoms": 0.208, "formation_energy_eV_per_atom": -0.77, "structure_is_from": "our own calculations"}], "energy_above_that_mixture_meV_per_atom": 72}, "structure": {"cell": {"a": 15.486, "b": 4.227, "c": 8.051, "beta": 112.78}, "sites": [["Ba", "4i", 0.1611, 0, 0.0773], ["Pt", "4i", 0.0292, 0, 0.3462], ["Pt", "4i", 0.3202, 0, 0.5757], ["Pt", "4i", 0.3964, 0, 0.3055], ["Ge", "4i", 0.172, 0, 0.6285], ["Ge", "4i", 0.4811, 0, 0.8215]], "relaxed_in": "r²SCAN", "before_relaxation": {"source": "a calculated one from the Alexandria database", "space_group": "C2/m", "cell": {"a": 15.926, "b": 4.25, "c": 8.042, "beta": 113.72}, "sites": [["Ba", "4i", 0.1559, 0, 0.0714], ["Pt", "4i", 0.0372, 0, 0.3602], ["Pt", "4i", 0.3174, 0, 0.5748], ["Pt", "4i", 0.402, 0, 0.3227], ["Ge", "4i", 0.1792, 0, 0.6502], ["Ge", "4i", 0.4813, 0, 0.8126]]}}, "notes_on_the_results": {"notes": ["DFT reaches this structure both by itself and after a learned potential has taken the relaxation's first steps. No distortion of lower symmetry was looked for, except any that an order of spins or orbitals brings, so the crystal may be unstable against one.", "No lower state came from starting with parallel spins."]}, "run_times": {"relaxation_and_ground_state": ["The learned potential PET-MAD, first guess at the structure, which DFT may not use (12 atoms): 6 s on 4 vCPUs (AMD EPYC).", "Our DFT code, r²SCAN single point, 3 runs (12 atoms): from 34 s (144 k-points, light settings) to 37 s (48 k-points, spin-polarised) on 4 vCPUs (Intel Xeon), summing to 1.8 min.", "Our DFT code, r²SCAN single point, 3 runs (12 atoms): from 16 s (144 k-points, spin-polarised, light settings) to 34 s (432 k-points) on 16 vCPUs (Intel Xeon), summing to 69 s.", "Our DFT code, r²SCAN relaxation, 2 runs (12 atoms, 7 steps): 17 s (64 k-points) and 23 s (200 k-points) on 16 vCPUs (Intel Xeon).", "Our DFT code, r²SCAN single point with band energies (12 atoms, 200 k-points, bands at 239 k-points): 26 s on 16 vCPUs (Intel Xeon).", "Our DFT code, r²SCAN single point with density of states (12 atoms, 80 k-points, 640-point k-mesh for the density of states): 22 s on 16 vCPUs (Intel Xeon).", "Our DFT code, r²SCAN+SOC single point with density of states (12 atoms, 80 k-points, 640-point k-mesh for the density of states): 80 s on 16 vCPUs (Intel Xeon).", "Together these used 71 vCPU-minutes."]}}